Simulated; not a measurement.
{"material": "amorphous SiO₂/largely crystalline HfO₂ with an oxide layer of 50% Cs and 50% Hg", "family": "dipole layers between amorphous silica and largely crystalline hafnia", "design": {"dopant": "Hg", "codopant": "Cs", "share": 50}, "added_cations_1e14_per_cm2": {"Cs": 3.63, "Hg": 3.63}, "method": "Learned potentials made this structure. NEP89 quenched the two films, and PET-MAD relaxed them, and then, with every mass set to 25 u, melted the middle of the stack at 5000 K, held it at 3200 K for 4.5 ps, cooled it to 1400 K in 9 ps and then to 100 K, and relaxed it. r²SCAN at 500 eV (PAW, Γ point, dipole correction) then relaxed it for up to 12 steps, towards 0.12 eV/Å. Atoms tagged 0 stayed where the potentials put them, and those tagged 2 moved as one body. The undoped stacks' and crystalline oxides' values were calculated beforehand in the DFT code, with the same PAW files. A threshold shift is the vacuum step of a blank, which is the same stack with a layer of HfO₂, less this stack's.", "check_against_measurements": "This method missed its check: for six elements, differences between mean shifts were 0.32 V off, where 0.25 was allowed and predicting no change gives 0.44. That supports a large change's direction, and not its size. The other quantities are unchecked. No measured shift was compared for Cs. No measured shift was compared for Hg.", "limits": "There is no silicon channel, gate metal or fixed charge, and the layer was put at the interface by hand. The potentials have no explicit long-range electrostatics. PET-MAD's energies favour large dipoles more than r²SCAN's do, so it probably exaggerates differences between layers. The slab's free faces can set its gap. The melt's height is fixed by an assumed volume for each oxide, which the added thickness mostly repeats.", "note": "This is one small glass. Its step scatters from glass to glass by 0.6 to 1.2 V, depending on the layer, so only the mean of many is a prediction. A state's shares are as the DFT code divides it among the atoms, and another division would give other shares.", "zero_of_the_shifts": "The blank only adds HfO₂ to HfO₂, which should shift nothing, yet its vacuum step lies 0.26 ± 0.05 V from that of the stack with no layer, for an unknown cause. So the zero of these shifts is unsure by about that much, and those from the blank were mostly more negative than the measured ones.", "threshold_shift_of_all_cells_V": {"mean": -1.656, "standard_error": 0.107, "cells": 99, "mean_from_the_stack_with_no_layer": -1.392}, "left_out_of_the_mean_because": "the gap was under 0.2 eV", "r2SCAN": {"vacuum_step_hafnia_less_silica_eV": 0.047, "slab_gap_eV": 0.028, "highest_filled_state_shares": {"O": 0.93, "Si": 0.0, "Hf": 0.03, "Cs": 0.01, "Hg": 0.03}, "lowest_empty_state_shares": {"O": 0.79, "Si": 0.01, "Hf": 0.02, "Cs": 0.01, "Hg": 0.17}, "threshold_shift_V": -1.631, "largest_force_left_eV_per_angstrom": 0.119, "dopants": {"Cs": {"effective_coordination_number": 5.84, "oxygen_bond_angstrom": 3.082, "share_of_its_oxygens_on_Si": 0.6, "share_of_its_oxygens_on_Hf": 0.4}, "Hg": {"effective_coordination_number": 1.99, "oxygen_bond_angstrom": 2.123, "share_of_its_oxygens_on_Si": 0.38, "share_of_its_oxygens_on_Hf": 0.62}}, "Si_O_Si_bridges": 46, "oxygens_on_one_Si": 4, "O_O_bonds": 0}, "structure_from_the_learned_potentials": {"cell_angstrom": [10.5, 10.5, 30.0], "elements": "O O Si O O O O Si O O O Si O O O Si O Si Si O O O O O O O Si O Si Si O O O Si O O Si O Si O Si O O O O Si O O Si O Si O O O O Si O O Si O O Si Si O O Si Si O Si Si O O O Hf O Hf O Hf Hf Hf Hf Hf O O O O O Hf O O O O O O O Hf O Hf O Hf O Hf O O Hf O Hf O Hf O O O Hf O O O O Hf O O O O O Hf O Hf Hf O O O Hf O Hf O O O O Hf O Hf O O O O O O Cs O Hg Hg O Cs Cs Hg O Hg Cs O", "tags": "01110110011110011111010011011001010100000110011000001100011110110000110111122212122222121112121122212221112212111122212212121121121111112222212111111111111111", "positions_angstrom": [[8.967, 6.445, 8.369], [7.046, 1.232, 13.093], [1.964, 2.568, 11.784], [4.86, 6.788, 9.942], [9.405, 0.626, 8.255], [7.615, 9.104, 12.684], [9.199, 4.937, 10.504], [9.169, 3.607, 6.5], [5.308, 5.463, 5.541], [5.346, 3.33, 13.138], [5.855, 7.276, 12.345], [7.411, 7.646, 12.049], [5.555, 9.933, 14.233], [7.286, 8.563, 8.133], [1.901, 3.538, 7.782], [10.366, 0.536, 12.138], [7.187, 0.255, 9.492], [2.071, 4.326, 9.162], [8.795, 0.037, 9.624], [2.988, 9.529, 9.98], [4.008, 9.13, 7.622], [3.66, 4.657, 9.272], [6.119, 5.39, 7.974], [0.86, 5.498, 9.042], [5.555, 10.294, 11.504], [7.908, 3.599, 12.439], [3.455, 10.267, 8.617], [6.506, 5.124, 11.017], [2.49, 10.21, 11.382], [6.698, 5.622, 6.422], [3.082, 10.198, 5.46], [9.136, 0.703, 11.046], [2.336, 0.606, 7.793], [6.384, 10.229, 12.937], [7.866, 4.524, 6.075], [0.524, 2.047, 12.28], [9.377, 0.523, 6.628], [7.292, 7.122, 6.066], [1.704, 3.716, 6.179], [3.676, 7.601, 5.326], [1.979, 0.696, 6.199], [0.881, 10.168, 11.179], [2.841, 9.419, 12.728], [3.804, 6.419, 7.506], [4.608, 0.813, 9.14], [4.011, 4.282, 13.324], [6.125, 2.26, 10.844], [8.884, 2.026, 6.176], [8.414, 7.812, 9.043], [9.402, 3.874, 8.085], [4.685, 5.792, 8.697], [0.396, 0.261, 6.051], [1.697, 3.497, 10.473], [2.661, 3.417, 12.951], [2.661, 4.949, 5.616], [9.754, 5.168, 8.99], [0.123, 4.007, 5.818], [8.3, 6.332, 12.57], [6.579, 2.616, 12.382], [4.036, 5.373, 12.05], [7.667, 7.509, 10.452], [7.172, 8.71, 6.499], [8.013, 4.986, 11.621], [2.913, 1.3, 11.41], [8.358, 9.813, 6.13], [4.127, 9.036, 6.005], [3.829, 6.07, 5.923], [2.122, 2.226, 5.623], [5.262, 6.131, 11.373], [5.837, 0.779, 10.226], [5.762, 9.239, 5.833], [9.414, 8.991, 9.502], [0.402, 1.676, 20.654], [7.273, 3.148, 19.205], [9.165, 9.73, 19.008], [3.831, 9.414, 23.139], [0.33, 5.533, 24.619], [2.078, 1.578, 24.242], [3.821, 8.378, 19.139], [7.327, 4.17, 23.149], [5.594, 5.871, 20.499], [2.08, 6.83, 24.247], [9.069, 5.58, 22.667], [7.331, 7.978, 24.674], [9.067, 0.33, 22.656], [0.329, 7.976, 24.67], [1.942, 9.724, 18.991], [0.329, 4.167, 23.144], [7.334, 9.681, 20.947], [5.522, 9.714, 19.026], [9.077, 1.982, 18.957], [5.582, 8.3, 22.858], [3.801, 6.916, 20.695], [2.078, 5.579, 22.664], [0.301, 6.951, 20.92], [0.295, 8.393, 19.48], [7.326, 2.725, 24.672], [7.328, 9.416, 23.139], [9.076, 3.054, 22.855], [9.059, 5.83, 20.508], [9.078, 8.3, 22.855], [0.328, 9.415, 23.14], [7.323, 0.283, 24.613], [0.351, 4.41, 20.989], [7.323, 8.416, 19.082], [0.335, 9.676, 21.058], [9.075, 1.579, 24.241], [5.577, 3.053, 22.858], [2.113, 0.525, 20.518], [5.58, 5.582, 22.665], [5.5, 1.98, 18.994], [5.566, 7.204, 18.946], [0.345, 3.176, 19.238], [9.139, 4.463, 19.041], [3.83, 0.28, 24.612], [2.08, 3.05, 22.852], [0.329, 2.723, 24.664], [9.058, 0.589, 20.48], [5.576, 0.33, 22.654], [3.829, 7.975, 24.669], [7.318, 4.415, 20.958], [2.079, 8.3, 22.855], [7.344, 6.939, 20.679], [5.58, 6.829, 24.252], [7.313, 1.683, 20.704], [3.872, 3.165, 19.481], [5.577, 1.576, 24.242], [9.174, 7.226, 18.956], [3.835, 4.416, 21.068], [0.321, 0.283, 24.612], [5.585, 0.536, 20.503], [5.486, 4.472, 19.042], [2.06, 5.83, 20.539], [3.641, 8.32, 17.148], [7.255, 3.257, 17.124], [3.809, 1.706, 20.875], [7.326, 5.533, 24.629], [9.078, 6.83, 24.251], [3.826, 2.722, 24.671], [3.829, 4.167, 23.146], [2.076, 0.328, 22.659], [2.27, 1.891, 18.836], [3.829, 5.532, 24.621], [1.929, 7.207, 18.999], [3.776, 9.661, 20.965], [7.224, 8.498, 17.11], [1.099, 7.079, 11.955], [10.223, 10.365, 13.554], [9.178, 3.362, 16.623], [2.05, 0.926, 16.89], [3.918, 5.009, 14.69], [6.177, 5.715, 16.252], [1.858, 5.824, 16.401], [5.284, 8.997, 16.113], [2.159, 4.41, 19.087], [2.162, 10.354, 14.54], [8.589, 0.141, 15.968], [0.606, 3.141, 17.116]]}, "structure_after_r2SCAN": {"cell_angstrom": [10.5, 10.5, 30.0], "elements": "O O Si O O O O Si O O O Si O O O Si O Si Si O O O O O O O Si O Si Si O O O Si O O Si O Si O Si O O O O Si O O Si O Si O O O O Si O O Si O O Si Si O O Si Si O Si Si O O O Hf O Hf O Hf Hf Hf Hf Hf O O O O O Hf O O O O O O O Hf O Hf O Hf O Hf O O Hf O Hf O Hf O O O Hf O O O O Hf O O O O O Hf O Hf Hf O O O Hf O Hf O O O O Hf O Hf O O O O O O Cs O Hg Hg O Cs Cs Hg O Hg Cs O", "tags": "01110110011110011111010011011001010100000110011000001100011110110000110111122212122222121112121122212221112212111122212212121121121111112222212111111111111111", "positions_angstrom": [[8.967, 6.445, 8.369], [7.038, 1.197, 13.095], [1.969, 2.494, 11.738], [4.867, 6.78, 9.949], [9.405, 0.626, 8.255], [7.619, 9.064, 12.712], [9.207, 4.927, 10.508], [9.169, 3.607, 6.5], [5.308, 5.463, 5.541], [5.362, 3.321, 13.162], [5.86, 7.24, 12.347], [7.417, 7.612, 12.053], [5.639, 9.906, 14.282], [7.286, 8.563, 8.133], [1.901, 3.538, 7.782], [10.363, 0.484, 12.117], [7.179, 0.243, 9.491], [2.067, 4.319, 9.16], [8.785, 0.024, 9.609], [2.972, 9.476, 9.937], [4.008, 9.13, 7.622], [3.65, 4.666, 9.278], [6.119, 5.39, 7.974], [0.86, 5.498, 9.042], [5.56, 10.251, 11.506], [7.916, 3.56, 12.426], [3.455, 10.267, 8.617], [6.513, 5.099, 11.006], [2.488, 10.122, 11.347], [6.698, 5.622, 6.422], [3.082, 10.198, 5.46], [9.135, 0.666, 11.041], [2.336, 0.606, 7.793], [6.393, 10.194, 12.929], [7.866, 4.524, 6.075], [0.533, 1.984, 12.246], [9.377, 0.523, 6.628], [7.292, 7.122, 6.066], [1.704, 3.716, 6.179], [3.676, 7.601, 5.326], [1.979, 0.696, 6.199], [0.877, 10.078, 11.199], [2.902, 9.285, 12.649], [3.804, 6.419, 7.506], [4.608, 0.813, 9.14], [3.99, 4.228, 13.303], [6.107, 2.23, 10.865], [8.884, 2.026, 6.176], [8.414, 7.812, 9.043], [9.402, 3.874, 8.085], [4.685, 5.792, 8.697], [0.396, 0.261, 6.051], [1.698, 3.444, 10.444], [2.682, 3.334, 12.896], [2.661, 4.949, 5.616], [9.754, 5.168, 8.99], [0.123, 4.007, 5.818], [8.293, 6.294, 12.576], [6.579, 2.589, 12.392], [4.049, 5.333, 12.047], [7.679, 7.505, 10.459], [7.172, 8.71, 6.499], [8.015, 4.954, 11.616], [2.901, 1.211, 11.38], [8.358, 9.813, 6.13], [4.127, 9.036, 6.005], [3.829, 6.07, 5.923], [2.122, 2.226, 5.623], [5.27, 6.1, 11.368], [5.832, 0.754, 10.231], [5.762, 9.239, 5.833], [9.417, 8.987, 9.488], [-0.038, 1.429, 20.424], [6.821, 2.874, 18.962], [8.716, 9.46, 18.753], [3.397, 9.15, 22.884], [-0.105, 5.268, 24.364], [1.644, 1.313, 23.987], [3.376, 8.111, 18.981], [6.892, 3.906, 22.894], [5.161, 5.586, 20.272], [1.645, 6.565, 23.992], [8.635, 5.316, 22.412], [6.897, 7.714, 24.418], [8.632, 0.065, 22.4], [-0.106, 7.711, 24.414], [1.527, 9.451, 18.729], [-0.106, 3.902, 22.889], [6.9, 9.422, 20.68], [5.081, 9.45, 18.793], [8.664, 1.71, 18.702], [5.147, 8.035, 22.603], [3.364, 6.667, 20.462], [1.644, 5.315, 22.408], [-0.14, 6.696, 20.616], [-0.133, 8.13, 19.212], [6.892, 2.461, 24.416], [6.894, 9.152, 22.884], [8.641, 2.789, 22.6], [8.622, 5.554, 20.254], [8.644, 8.035, 22.6], [-0.107, 9.151, 22.885], [6.889, 0.019, 24.358], [-0.092, 4.162, 20.709], [6.862, 8.174, 18.954], [-0.098, 9.419, 20.775], [8.64, 1.315, 23.986], [5.143, 2.789, 22.602], [1.669, 0.267, 20.284], [5.146, 5.318, 22.41], [5.056, 1.712, 18.737], [5.147, 6.947, 18.734], [-0.082, 2.914, 19.021], [8.697, 4.203, 18.757], [3.396, 0.016, 24.357], [1.646, 2.786, 22.597], [-0.105, 2.459, 24.409], [8.634, 0.332, 20.245], [5.142, 0.066, 22.398], [3.395, 7.71, 24.414], [6.897, 4.166, 20.681], [1.645, 8.036, 22.6], [6.912, 6.698, 20.462], [5.146, 6.565, 23.996], [6.881, 1.428, 20.444], [3.437, 2.913, 19.235], [5.142, 1.312, 23.987], [8.693, 6.978, 18.67], [3.409, 4.174, 20.796], [-0.114, 0.018, 24.357], [5.133, 0.298, 20.265], [5.073, 4.206, 18.783], [1.624, 5.565, 20.288], [3.374, 8.025, 16.907], [6.826, 2.925, 16.85], [3.369, 1.453, 20.624], [6.891, 5.269, 24.374], [8.643, 6.566, 23.996], [3.391, 2.458, 24.416], [3.395, 3.902, 22.891], [1.642, 0.063, 22.404], [1.804, 1.656, 18.634], [3.394, 5.268, 24.366], [1.524, 6.947, 18.714], [3.343, 9.402, 20.698], [6.678, 8.359, 16.852], [1.201, 6.914, 12.016], [10.206, 10.319, 13.538], [8.751, 3.025, 16.394], [1.679, 0.872, 16.646], [3.794, 4.933, 14.669], [6.076, 5.558, 16.111], [1.498, 5.51, 16.143], [4.782, 8.92, 15.848], [1.73, 4.164, 18.819], [2.123, 10.201, 14.413], [8.473, -0.253, 15.825], [0.195, 2.858, 16.848]]}, "run_times": ["melt and quench of 2 cells with the learned potential PET-MAD, 64 runs (158 atoms): 2,548 to 8,130 s each on 4 vCPUs (AMD EPYC, Intel Xeon).", "r²SCAN relaxation, 119 runs (158 atoms): 164 to 1,508 s each on 16 vCPUs (AMD EPYC, Intel Xeon).", "HSE06 single point, 3 runs (158 atoms): 474 to 675 s each on 16 vCPUs (AMD EPYC)."]}